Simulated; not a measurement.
{"formula": "La7FeBr12", "space_group": "R-3", "property": "electric field gradients and quadrupole couplings", "method": {"name": "r²SCAN+rVV10", "program": "dft", "known_error": "In our tests on 74 crystals, none a known magnet or with a U, 83 quadrupole couplings lay typically 10% from the measured ones, but small ones can be far off, and in four salts with nearly degenerate d orbitals Fe's Mössbauer splittings were mostly 1.6 to 3 times too large."}, "notes": ["The gradients are for atoms at rest. Vzz is the tensor's principal value of largest size. A coupling is the size of eQVzz/h, for the isotope's tabulated quadrupole moment Q (Stone, IAEA, INDC(NDS)-0833, 2021). A site's number counts its element's sites in the structure's order.", "The remaining notes are on the crystal's structure and ground state.", "Without a U, the gap in r²SCAN+rVV10 of a compound with moments on an open d shell can be several times too narrow.", "r²SCAN+rVV10 can choose the wrong magnetic order, or give one to a crystal that really has none."], "caution": "Some of these results are doubtful; see the notes after them.", "values": {"sites": {"La1": {"Vzz_1e21_V_per_m2": -2.69, "asymmetry": 0.03, "isotope": "139La", "quadrupole_coupling_size_MHz": 13.4, "highest_NQR_line_MHz": 2.87}, "La2": {"Vzz_1e21_V_per_m2": -4.12, "asymmetry": 0.22, "isotope": "139La", "quadrupole_coupling_size_MHz": 20.5, "highest_NQR_line_MHz": 4.38}, "Fe": {"Vzz_1e21_V_per_m2": -2.97, "asymmetry": 0.04}, "Br1": {"Vzz_1e21_V_per_m2": -8.31, "asymmetry": 0.92, "Vzz_axis": "at 89° to its shortest bond (to La)", "isotope": "79Br", "quadrupole_coupling_size_MHz": 62.0, "highest_NQR_line_MHz": 35.2}, "Br2": {"Vzz_1e21_V_per_m2": 1.36, "asymmetry": 0.74, "Vzz_axis": "towards a neighbouring La", "isotope": "79Br", "quadrupole_coupling_size_MHz": 10.2, "highest_NQR_line_MHz": 5.52}}}, "structure": {"cell": {"a": 15.275, "c": 10.163}, "sites": [["La", "3a", 0, 0, 0], ["La", "18f", 0.0427, 0.1626, 0.3378], ["Fe", "3b", 0, 0, 0.5], ["Br", "18f", 0.0257, 0.5881, 0.1627], ["Br", "18f", 0.0507, 0.1912, 0.8486]], "relaxed_in": "r²SCAN+rVV10", "starting_structure": "a calculated one from the Alexandria database"}, "ground_state": {"method": "r²SCAN+rVV10", "program": "dft", "energy_above_hull_meV_per_atom": 44, "magnetic_order": "antiferromagnetic", "kind_of_order_is_decided_in_this_method": false}, "notes_on_the_results": {"notes": ["The gradients are those of the magnetic state, whose order, uneven filling of the orbitals or slight distortion can give a site a gradient or an asymmetry that the structure's symmetry forbids. Where it makes a site's atoms differ, the largest is given. Vzz runs from −4.12 to −3.96 at La2. An NQR line leaves out the hyperfine field of that order, which would split it.", "Where the asymmetry is near 1, Vzz's sign and axis say little.", "The remaining notes are on the crystal's structure and ground state.", "The magnetic order is undecided, since the states that were compared may fill their orbitals differently."]}, "run_times": {"this_property": ["r²SCAN+rVV10 single point with electric field gradients, with its SCF unconverged, 4 runs (40 atoms, 32 k-points, spin-polarised): 11 to 57 min each on 16 vCPUs, summing to 1.9 h.", "r²SCAN+rVV10 single point with electric field gradients, 3 runs (40 atoms, 32 k-points, spin-polarised): 32 to 56 min each on 32 vCPUs (Intel Xeon), summing to 2.3 h.", "r²SCAN+rVV10 single point, with its SCF unconverged, 2 runs (40 atoms, 32 k-points, spin-polarised): 9.3 to 46 min each on 16 vCPUs.", "r²SCAN+rVV10 single point, 2 runs (40 atoms, 32 k-points, spin-polarised): 48 to 54 min each on 32 vCPUs (Intel Xeon).", "Together these used 175 vCPU-hours."]}}